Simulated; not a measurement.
{"formula": "CaPbSe2", "space_group": "P4/mmm", "property": "relaxed structure and formation energy", "method": {"name": "r²SCAN+rVV10", "program": "dft", "known_error": "On compounds with a large volume per atom in our tests, it missed measured formation enthalpies by 0.06 eV per atom and volumes by 1.7% on average. Its competing phases and elements may have used any of our builds. Put on one zero, their energies agreed within 0.13 meV per atom in nine of ten, but about one magnetic run in fifty ended in another state."}, "notes": ["A learned potential took the relaxation's first steps, and DFT finished it. No distortion of lower symmetry was looked for, except any that an order of spins or orbitals brings, so the crystal may be unstable against one.", "The values with spin–orbit coupling rest on a further run, with no atom moved. All the others leave it out. In our tests on four compounds of Pb, formation energies lay 0.12 eV per atom below measured enthalpies on average without the coupling, and 0.03 below with it.", "The hull is built from a list of measured and predicted phases of these elements, in the same method. Most of those were relaxed by a learned potential and then loosely by DFT, which in a few left the potential's cell as it was.", "Without spin–orbit coupling, which lowers free atoms of Tl, Pb, Bi and Po, the cohesive energy is too high.", "A label such as Se1 counts that element's sites, in the structure's order.", "The formation energy is relative to fcc Ca, fcc Pb and trigonal Se.", "Our list of phases has no other structure of this formula, so none was compared.", "The relaxed crystal is itself among the listed phases, one from the Materials Project.", "Its two gaps alone don't show whether spin–orbit coupling has inverted the bands.", "Without spin–orbit coupling, the gap in r²SCAN+rVV10 of a compound of Pb, Bi or Po can be far wider than the real one, as it is in PbTe and Bi₂Te₃.", "With spin–orbit coupling a gap in r²SCAN+rVV10 is usually too narrow, unless the bands are inverted, so it needn't be nearer the real one than the gap without."], "structure": {"cell": {"a": 4.275, "c": 6.04}, "sites": [["Ca", "1a", 0, 0, 0], ["Pb", "1d", 0.5, 0.5, 0.5], ["Se", "1b", 0, 0, 0.5], ["Se", "1c", 0.5, 0.5, 0]], "relaxed_in": "r²SCAN+rVV10", "before_relaxation": {"source": "a calculated one from the Materials Project", "space_group": "P4/mmm", "cell": {"a": 4.292, "c": 6.09}, "sites": [["Ca", "1a", 0, 0, 0], ["Pb", "1d", 0.5, 0.5, 0.5], ["Se", "1b", 0, 0, 0.5], ["Se", "1c", 0.5, 0.5, 0]]}}, "values": {"formation_energy_eV_per_atom": -1.487, "energy_above_hull_meV_per_atom": 16, "cohesive_energy_eV_per_atom": 4.17, "band_gap_eV": 0.9, "gap_is_direct": true, "least_direct_gap_eV": 0.9, "density_g_per_cm3": 6.09, "volume_Å3_per_atom": 27.6, "magnetic_order": "none", "formation_energy_with_spin_orbit_eV_per_atom": -1.432, "band_gap_with_spin_orbit_eV": 0.15, "least_direct_gap_with_spin_orbit_eV": 0.15, "dimensions_of_bonding": 3, "is_polar": false, "nearest_neighbours_Å": {"Ca–Se": 3.02, "Pb–Se": 3.02}, "neighbours": {"Ca": "6 Se at 3.02 Å [CaSe₆ octahedron]", "Pb": "6 Se at 3.02 Å [PbSe₆ octahedron]", "Se1": "2 Ca at 3.02 Å and 4 Pb at 3.02 Å", "Se2": "2 Pb at 3.02 Å and 4 Ca at 3.02 Å"}, "lowest_mixture_of_other_formulas": [{"formula": "CaSe", "space_group": "Fm-3m", "share_of_atoms": 0.5, "formation_energy_eV_per_atom": -2.337, "structure_is_from": "the Materials Project"}, {"formula": "PbSe", "space_group": "Fm-3m", "share_of_atoms": 0.5, "formation_energy_eV_per_atom": -0.669, "structure_is_from": "the Materials Project"}], "energy_above_that_mixture_meV_per_atom": 16}, "notes_on_the_results": {"notes": ["Through its 6 Se, Ca shares edges with 4 Ca and 8 Pb, and corners with 6 Ca (Ca–Se–Ca 180°). Through its 6 Se, Pb shares edges with 8 Ca and 4 Pb, and corners with 6 Pb (Pb–Se–Pb 180°).", "No moments survive from a start with parallel spins.", "The band gap is direct, at R."]}, "run_times": {"relaxation_and_ground_state": ["The learned potential PET-MAD, first guess at the structure, which DFT may not use (4 atoms): 11 s on 4 vCPUs (AMD EPYC).", "r²SCAN+rVV10 single point, 3 runs (4 atoms): from 3 s (64 k-points) to 9 s (96 k-points, spin-polarised) on 4 vCPUs, summing to 16 s.", "r²SCAN+rVV10 relaxation (4 atoms, 96 k-points, 5 steps): 5 s on 4 vCPUs (AMD EPYC 9R45).", "r²SCAN+rVV10 single point with band energies, 2 runs (4 atoms, 96 k-points): 3 s (bands at 19 k-points) and 4 s (bands at 79 k-points) on 4 vCPUs.", "r²SCAN+rVV10+SOC single point with band energies, 2 runs (4 atoms, 64 k-points): 5 s (bands at 9 k-points) and 12 s (with a search for the band edges over many further k-points) on 4 vCPUs (AMD EPYC 9R45).", "Together these used 3.7 vCPU-minutes."]}}